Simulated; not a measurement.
{"conductor": "Al3Sc (L12)", "space_group": "Pm-3m (221)", "shape": "a free-standing (100) film with both faces ending in Al", "atoms_in_the_bare_cut's_repeat": "Al8Sc2", "cover_on_the_upper_face": "Cl", "nominal_thickness_nm_at_r²SCAN's_lattice": 1.02, "series": ["The (100) films of Al3Sc (L12) with both faces ending in Al, with Cl on the upper face", "Covers on the 1.02 nm (100) film of Al3Sc (L12) with both faces ending in Al"], "about": "The ballistic conductance counts the channels that are open along the current, with the atoms at rest. It's the most that this perfect periodic structure could pass, with ideal contacts, and isn't a resistivity: a real line conducts far less once it's longer than a mean free path, and roughness can scatter its surface's states most.", "method": "Plane-wave PAW DFT in VASP, in r²SCAN, PBEsol and RPBE, at 450 eV, with the datasets Al, Cl and Sc_sv, about 13 Å of vacuum and no dipole correction. The structure is r²SCAN's, and in PBEsol and RPBE it's scaled evenly to that method's own bulk volume, without being relaxed again. The self-consistent run, which gives the work function, has a Gaussian smearing of 0.06 eV, and k-points that span 60 Å or more. In its fixed potential we took the bands and their slopes at 1020 k-points in r²SCAN, on a mesh that is 3 times as fine near the Fermi level. Our own script then continued each level linearly across its cell of that mesh, found the chemical potential at 300 K, and averaged the number of open channels over the electrons' energies. The bulk's values are calculated likewise, along the same direction. The nominal thickness is that of a layer that holds the conductor's atoms at the bulk's mean volume for an atom. The adsorption energy is over the bare film and half of a molecule of Cl2, at 0 K and with no zero-point energy, so a negative one binds. 1 fΩ m² is 10⁻¹⁵ Ω m², and one quantum is 77.5 µS.", "structure_found_by": "It's a flat cut through the crystal. It keeps r²SCAN's bulk lattice along its plane, in the shortest repeat. PBEsol relaxed all its atoms, both as cut and from a shaken start with no symmetry. The shaken one ended no lower, to within 5 meV, so r²SCAN then relaxed the other. Longer repeats and other packings weren't searched, so it needn't be the lowest form, and a real film might reconstruct or break up. One Cl atom in each repeat was then set on the upper face at 6 places in turn, and the whole film was shaken and relaxed in PBEsol. Those ended up to 0.15 eV apart, and r²SCAN relaxed the lowest, in any symmetry that it nearly had and that cost it no energy. It did the same for the next that was over 0.02 eV higher, and this is the lower of the two. Other coverages, other orders and starts beneath the face weren't tried. The cover has one atom in each repeat of the bare film, or 6.0 per nm². It's perfectly ordered, so it changes the bands but scatters nothing. Its atoms lie 4.1 Å apart, in rows that are 4.1 Å apart and run at 0° to [010] and 45° to [011]. r²SCAN's relaxation has 0.1 eV of smearing, and k-points that span 40 Å or more. With those it also tried a start with parallel moments and one with mixed signs. No moment of 0.1 μB stayed that lowers the cell by 3 meV, so the final runs start with no spin.", "tests": "Our sums gave free electrons' exact conductance within 1% in one, two and three dimensions, but they can miscount at a node or a small gap, usually upwards, unless the mesh there is very fine. Several metals' bulk conductances are within about 1% of those that a second code, our DFT code, gave by another method, and CoSi's and CuAl2's within 3%. A finer mesh moved most tested bulks' by at most about 1%. In seven films, of Cu, Ru, Mo, NiAl, MoP, CoSi and NbAs, a cutoff of 600 eV, 5 Å more vacuum, denser k-points or a finer mesh for the bands moved r²SCAN's conductance by at most 1.1%, its excess energy by 0.4% and its work function by 0.03 eV (0.7%). ", "lab_check": "The conductance hasn't been checked against measurements. The work functions missed our check, on 24 clean faces of ten elements, in films of 1.5 nm or more, against Derry, Kern and Worth's recommended values (as arXiv:1902.07811 quotes them). On average r²SCAN's were 0.28 eV (5.9%) off, PBEsol's 0.20 eV (4.2%) and RPBE's 0.41 eV (8.7%), mostly too low, where our mark was 5%. Their changes between faces were 38 to 43% off, against a mark of 35%, though about 89% had the right sign.", "results": {"r²SCAN": {"ballistic_conductance_along": {"[010]": {"in_quanta_of_2e2_over_h_per_nm_of_width": 5.23, "per_area_of_the_cross_section_per_fOhm_m2": 0.396, "the_bulk's_per_fOhm_m2": 0.581, "over_the_bulk's": 0.682, "over_the_bare_film's": 0.755, "quanta_with_the_chemical_potential_shifted_by_eV": {"-0.2": 6.2, "-0.1": 5.45, "+0.1": 6.27, "+0.2": 6.75}, "conductivity_over_the_bulk's_if_all_states_had_one_lifetime": 0.576}, "[011]": {"in_quanta_of_2e2_over_h_per_nm_of_width": 5.16, "per_area_of_the_cross_section_per_fOhm_m2": 0.392, "the_bulk's_per_fOhm_m2": 0.571, "over_the_bulk's": 0.685, "over_the_bare_film's": 0.737, "quanta_with_the_chemical_potential_shifted_by_eV": {"-0.2": 6.53, "-0.1": 5.6, "+0.1": 6.04, "+0.2": 6.44}, "conductivity_over_the_bulk's_if_all_states_had_one_lifetime": 0.573}}, "density_of_states_at_the_chemical_potential_per_eV_and_atom_of_the_conductor": 0.258, "the_bulk's_density_of_states": 0.291, "mean_of_the_two_faces'_work_functions_eV": 4.22, "adsorption_energy_eV_per_atom": -2.43}, "PBEsol": {"lengths_scaled_by": 0.9967, "ballistic_conductance_along": {"[010]": {"in_quanta_of_2e2_over_h_per_nm_of_width": 5.3, "per_area_of_the_cross_section_per_fOhm_m2": 0.403, "the_bulk's_per_fOhm_m2": 0.584, "over_the_bulk's": 0.69, "over_the_bare_film's": 0.774, "quanta_with_the_chemical_potential_shifted_by_eV": {"-0.2": 6.31, "-0.1": 5.54, "+0.1": 6.37, "+0.2": 6.71}, "conductivity_over_the_bulk's_if_all_states_had_one_lifetime": 0.57}, "[011]": {"in_quanta_of_2e2_over_h_per_nm_of_width": 5.26, "per_area_of_the_cross_section_per_fOhm_m2": 0.401, "the_bulk's_per_fOhm_m2": 0.576, "over_the_bulk's": 0.695, "over_the_bare_film's": 0.757, "quanta_with_the_chemical_potential_shifted_by_eV": {"-0.2": 6.6, "-0.1": 5.7, "+0.1": 6.15, "+0.2": 6.43}, "conductivity_over_the_bulk's_if_all_states_had_one_lifetime": 0.574}}, "density_of_states_at_the_chemical_potential_per_eV_and_atom_of_the_conductor": 0.287, "the_bulk's_density_of_states": 0.31, "mean_of_the_two_faces'_work_functions_eV": 4.22, "adsorption_energy_eV_per_atom": -2.32}, "RPBE": {"lengths_scaled_by": 1.0122, "ballistic_conductance_along": {"[010]": {"in_quanta_of_2e2_over_h_per_nm_of_width": 5.38, "per_area_of_the_cross_section_per_fOhm_m2": 0.403, "the_bulk's_per_fOhm_m2": 0.574, "over_the_bulk's": 0.702, "over_the_bare_film's": 0.749, "quanta_with_the_chemical_potential_shifted_by_eV": {"-0.2": 6.25, "-0.1": 5.63, "+0.1": 6.47, "+0.2": 6.74}, "conductivity_over_the_bulk's_if_all_states_had_one_lifetime": 0.575}, "[011]": {"in_quanta_of_2e2_over_h_per_nm_of_width": 5.31, "per_area_of_the_cross_section_per_fOhm_m2": 0.398, "the_bulk's_per_fOhm_m2": 0.562, "over_the_bulk's": 0.709, "over_the_bare_film's": 0.734, "quanta_with_the_chemical_potential_shifted_by_eV": {"-0.2": 6.5, "-0.1": 5.83, "+0.1": 6.26, "+0.2": 6.44}, "conductivity_over_the_bulk's_if_all_states_had_one_lifetime": 0.574}}, "density_of_states_at_the_chemical_potential_per_eV_and_atom_of_the_conductor": 0.318, "the_bulk's_density_of_states": 0.328, "mean_of_the_two_faces'_work_functions_eV": 4.16, "adsorption_energy_eV_per_atom": -2.06}}, "agreement_on_the_conductance_per_area": {"[010]": {"range_across_methods_as_percent_of_their_mean": 2, "it_is": "below the bulk's in every method"}, "[011]": {"range_across_methods_as_percent_of_their_mean": 2, "it_is": "below the bulk's in every method"}}, "inside_the_film": {"about": "In r²SCAN. The shares of the conductance along [010] weigh each state by its projections on the atoms' spheres, which favour d orbitals.", "layers": 5, "spacings_of_the_top_layers_in_the_bulk_and_here_A": [[2.043, 1.956], [2.043, 2.035], [2.043, 2.051]], "the_cover": {"atoms_per_nm2": 6.0, "height_over_the_conductor's_highest_atom_A": 1.91, "bonds_within_1.25_times_its_shortest_A": {"Al": [2.39, 2.39]}, "percent_of_the_conductance": 4.5}, "percent_of_the_conductance_by_layer_from_the_top": [["Al2", 13.9], ["AlSc", 29.8], ["Al2", 9.9], ["AlSc", 29.1], ["Al2", 12.8]]}, "structure_in_r²SCAN": {"repeat_A": [[4.0866, 0.0, 0.0], [0.0, 4.0866, 0.0]], "currents'_directions": {"[010]": [1.0, 0.0, 0.0], "[011]": [0.707, 0.707, 0.0]}, "atoms_A": [["Al", 2.174, 3.99, 7.462], ["Al", 0.134, 1.95, 7.462], ["Al", 2.171, 1.953, 9.485], ["Sc", 0.128, 3.996, 9.555], ["Al", 2.169, 4.007, 11.571], ["Al", 0.117, 1.955, 11.571], ["Al", 2.177, 1.947, 13.601], ["Sc", 0.115, 4.01, 13.611], ["Al", 2.149, 4.057, 15.562], ["Al", 0.068, 1.975, 15.562], ["Cl", -1.135, 1.173, 17.468]]}, "run_times": ["r²SCAN relaxation of a bulk crystal, in VASP, 3 runs (1 to 4 atoms): 12 to 28 s each on 16 vCPUs (AMD EPYC).", "r²SCAN bands of a bulk crystal, in VASP (4 atoms): 249 s on 32 vCPUs (Intel Xeon).", "PBEsol relaxation of a bulk crystal, in VASP, 4 runs (1 to 4 atoms): 6 to 19 s each on 16 vCPUs (AMD EPYC).", "PBEsol bands of a bulk crystal, in VASP (4 atoms): 132 s on 32 vCPUs (AMD EPYC).", "RPBE relaxation of a bulk crystal, in VASP, 4 runs (1 to 4 atoms): 6 to 17 s each on 16 vCPUs (AMD EPYC).", "RPBE bands of a bulk crystal, in VASP (4 atoms): 50 s on 32 vCPUs (AMD EPYC).", "PBEsol relaxation of a film, in VASP, 10 runs (10 to 11 atoms): 46 to 1,404 s each on 16 vCPUs (AMD EPYC, Intel Xeon).", "r²SCAN relaxation of a film, in VASP, 3 runs (10 to 11 atoms): 223 to 364 s each on 16 vCPUs (AMD EPYC, Intel Xeon).", "r²SCAN single point of a film, in VASP, 7 runs (10 to 11 atoms): 138 to 319 s each on 16 vCPUs (AMD EPYC, Intel Xeon).", "r²SCAN bands of a film, in VASP, 2 runs (10 to 11 atoms): 2,271 to 2,985 s each on 16 vCPUs (AMD EPYC).", "r²SCAN single point of a bulk crystal, in VASP, 2 runs (1 to 4 atoms): 20 to 131 s each on 16 vCPUs (AMD EPYC).", "PBEsol bands of a film, in VASP, 2 runs (10 to 11 atoms): 917 to 1,910 s each on 16 vCPUs (AMD EPYC, Intel Xeon).", "PBEsol single point of a bulk crystal, in VASP, 2 runs (1 to 4 atoms): 5 to 25 s each on 16 vCPUs (AMD EPYC).", "RPBE bands of a film, in VASP, 2 runs (10 to 11 atoms): 976 to 2,073 s each on 16 vCPUs (AMD EPYC).", "RPBE single point of a bulk crystal, in VASP, 2 runs (1 to 4 atoms): 37 to 124 s each on 16 vCPUs (AMD EPYC).", "r²SCAN relaxation of a molecule, in VASP, 2 runs (2 atoms): 20 to 36 s each on 16 vCPUs (Intel Xeon).", "r²SCAN single point of a molecule, in VASP (2 atoms): 18 s on 16 vCPUs (AMD EPYC).", "PBEsol single point of a film, in VASP (10 atoms): 68 s on 16 vCPUs (AMD EPYC).", "PBEsol relaxation of a molecule, in VASP, 2 runs (2 atoms): 10 to 11 s each on 16 vCPUs (Intel Xeon).", "PBEsol single point of a molecule, in VASP (2 atoms): 6 s on 16 vCPUs (Intel Xeon).", "RPBE single point of a film, in VASP (10 atoms): 99 s on 16 vCPUs (AMD EPYC).", "RPBE relaxation of a molecule, in VASP, 2 runs (2 atoms): 8 to 14 s each on 16 vCPUs (AMD EPYC).", "RPBE single point of a molecule, in VASP (2 atoms): 9 s on 16 vCPUs (AMD EPYC)."]}